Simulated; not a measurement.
{"material": "amorphous SiO₂/largely crystalline HfO₂ with an oxide layer of In", "family": "dipole layers between amorphous silica and largely crystalline hafnia", "design": {"dopant": "In", "codopant": null, "share": 50}, "added_cations_1e14_per_cm2": {"In": 7.26}, "method": "Learned potentials made this structure. NEP89 quenched the two films, and PET-MAD relaxed them, and then, with every mass set to 25 u, melted the middle of the stack at 5000 K, held it at 3200 K for 4.5 ps, cooled it to 1400 K in 9 ps and then to 100 K, and relaxed it. r²SCAN at 500 eV (PAW, Γ point, dipole correction) then relaxed it for up to 12 steps, towards 0.12 eV/Å. Atoms tagged 0 stayed where the potentials put them, and those tagged 2 moved as one body. The undoped stacks' and crystalline oxides' values were calculated beforehand in the DFT code, with the same PAW files. A threshold shift is the vacuum step of a blank, which is the same stack with a layer of HfO₂, less this stack's.", "check_against_measurements": "This method missed its check: for six elements, differences between mean shifts were 0.32 V off, where 0.25 was allowed and predicting no change gives 0.44. That supports a large change's direction, and not its size. The other quantities are unchecked. No measured shift was compared for In.", "limits": "There is no silicon channel, gate metal or fixed charge, and the layer was put at the interface by hand. The potentials have no explicit long-range electrostatics. PET-MAD's energies favour large dipoles more than r²SCAN's do, so it probably exaggerates differences between layers. The slab's free faces can set its gap. The melt's height is fixed by an assumed volume for each oxide, which the added thickness mostly repeats.", "note": "This is one small glass. Its step scatters from glass to glass by 0.6 to 1.2 V, depending on the layer, so only the mean of many is a prediction. A state's shares are as the DFT code divides it among the atoms, and another division would give other shares.", "zero_of_the_shifts": "The blank only adds HfO₂ to HfO₂, which should shift nothing, yet its vacuum step lies 0.26 ± 0.05 V from that of the stack with no layer, for an unknown cause. So the zero of these shifts is unsure by about that much, and those from the blank were mostly more negative than the measured ones. This layer's mean shift is negative from the blank and positive from the stack with no layer, so the calculation doesn't show which way it moves a threshold.", "threshold_shift_of_all_cells_V": {"mean": -0.026, "standard_error": 0.066, "cells": 124, "mean_from_the_stack_with_no_layer": 0.25}, "r2SCAN": {"vacuum_step_hafnia_less_silica_eV": -0.741, "slab_gap_eV": 2.928, "highest_filled_state_shares": {"O": 0.93, "Si": 0.0, "Hf": 0.07, "In": 0.0}, "lowest_empty_state_shares": {"O": 0.56, "Si": 0.02, "Hf": 0.06, "In": 0.35}, "threshold_shift_V": -0.809, "largest_force_left_eV_per_angstrom": 0.103, "dopants": {"In": {"effective_coordination_number": 5.02, "oxygen_bond_angstrom": 2.152, "share_of_its_oxygens_on_Si": 0.22, "share_of_its_oxygens_on_Hf": 0.7}}, "Si_O_Si_bridges": 45, "oxygens_on_one_Si": 6, "O_O_bonds": 0}, "structure_from_the_learned_potentials": {"cell_angstrom": [10.5, 10.5, 29.0], "elements": "O O Si O O O O O O O Si O O O Si Si O O Si Si O O Si Si O O Si O Si Si O Si Si Si Si Si O Si Si O Si O Si O O O O O Si O O O O O O Si O O O O O O O Si O O Si O O O O O Hf O O Hf O O O O O Hf Hf Hf O Hf O O O O Hf O O O Hf O O Hf Hf O O O O O O O Hf O O O Hf Hf Hf O O O O O O O O Hf O O O Hf Hf Hf O Hf O Hf O O Hf O O O O Hf Hf Hf O O O In O O O In In O O O O O In In In O In O In O", "tags": "01011101001011010000100101111100011100000000010100001111011111011111100021121221221111222221221111221121121221112112212122112112122221121122122111111111111111111111", "positions_angstrom": [[8.918, 8.432, 8.384], [3.569, 2.054, 11.39], [9.775, 1.052, 7.151], [7.975, 10.164, 10.032], [8.686, 7.937, 11.025], [5.976, 0.866, 11.196], [4.837, 8.443, 7.982], [8.12, 8.118, 13.662], [6.283, 1.078, 8.598], [0.777, 1.049, 6.564], [5.891, 10.352, 12.47], [5.702, 6.305, 5.554], [0.125, 9.657, 10.142], [5.04, 6.587, 10.005], [7.134, 6.383, 6.426], [0.912, 0.661, 12.649], [3.78, 4.45, 5.299], [2.109, 9.531, 5.439], [1.842, 8.138, 6.28], [5.511, 2.351, 7.953], [8.519, 4.869, 14.543], [2.535, 3.349, 7.253], [4.111, 5.93, 5.95], [8.143, 3.821, 10.471], [6.579, 3.515, 7.73], [0.183, 10.072, 13.621], [0.51, 0.821, 9.962], [2.496, 4.0, 15.079], [7.521, 7.829, 12.174], [9.118, 9.04, 9.878], [4.159, 5.885, 7.574], [8.142, 3.76, 7.452], [2.794, 3.078, 8.822], [1.645, 3.344, 13.845], [3.311, 3.681, 11.39], [9.516, 4.912, 13.229], [8.94, 2.442, 6.851], [2.239, 0.499, 6.137], [9.228, 8.556, 6.794], [8.087, 7.658, 6.024], [5.133, 6.892, 8.417], [8.111, 5.044, 6.427], [3.501, 2.99, 5.988], [4.367, 2.756, 9.022], [4.866, 2.257, 6.478], [0.066, 1.417, 11.454], [2.849, 6.98, 5.631], [6.696, 4.512, 10.442], [3.508, 9.333, 8.312], [3.264, 0.193, 7.418], [6.653, 6.576, 7.969], [2.259, 8.384, 7.849], [6.669, 6.42, 12.143], [10.263, 6.301, 12.98], [2.206, 4.004, 12.505], [3.504, 0.394, 11.244], [0.204, 7.961, 6.337], [2.599, 4.174, 9.985], [7.967, 2.225, 10.499], [4.547, 4.671, 11.762], [6.373, 8.923, 11.93], [0.457, 2.216, 16.369], [8.663, 4.085, 8.963], [7.083, 0.971, 10.026], [3.672, 10.0, 9.84], [8.966, 4.316, 11.8], [5.72, 5.582, 11.105], [1.787, 1.754, 9.35], [0.082, 3.809, 13.936], [9.102, 10.183, 6.542], [2.8, 1.732, 5.206], [9.939, 0.973, 8.771], [10.201, 7.895, 23.367], [3.719, 9.782, 18.003], [8.118, 2.727, 16.637], [6.7, 2.648, 23.37], [3.616, 7.0, 19.681], [1.453, 3.941, 23.742], [3.2, 1.172, 21.98], [6.022, 7.575, 18.671], [10.199, 9.147, 21.784], [3.201, 2.646, 23.368], [4.956, 0.824, 18.417], [10.114, 9.429, 19.635], [5.48, 8.894, 15.474], [4.736, 6.198, 18.226], [8.451, 1.502, 23.794], [3.2, 6.423, 21.982], [6.702, 6.422, 21.982], [8.449, 9.191, 23.742], [8.451, 5.31, 22.269], [1.861, 10.411, 16.358], [10.202, 6.425, 21.978], [1.45, 1.5, 23.792], [10.14, 4.224, 19.661], [4.655, 5.763, 15.99], [6.395, 2.159, 18.952], [9.663, 7.13, 17.364], [3.201, 7.896, 23.369], [4.95, 1.5, 23.793], [8.701, 8.126, 18.914], [6.778, 10.271, 17.996], [10.2, 1.174, 21.981], [1.42, 5.184, 20.167], [8.393, 10.448, 20.139], [4.951, 6.75, 23.794], [2.524, 6.122, 15.871], [6.7, 9.146, 21.785], [10.2, 3.897, 21.787], [5.187, 10.266, 20.151], [6.812, 9.043, 19.628], [8.206, 1.3, 18.113], [6.702, 7.895, 23.369], [1.099, 2.868, 19.245], [3.115, 7.428, 17.265], [4.946, 3.941, 23.742], [8.447, 3.942, 23.744], [1.508, 10.184, 19.986], [6.701, 1.173, 21.982], [8.238, 0.242, 15.926], [8.453, 6.75, 23.794], [4.95, 0.06, 22.269], [3.162, 4.649, 17.731], [8.751, 2.794, 19.356], [3.2, 3.896, 21.784], [2.9, 3.893, 19.616], [6.871, 3.993, 19.569], [1.449, 0.06, 22.266], [4.918, 4.746, 19.958], [4.95, 5.31, 22.27], [4.95, 9.19, 23.742], [8.449, 0.061, 22.269], [6.7, 3.895, 21.786], [9.846, 8.608, 15.887], [2.658, 8.538, 19.139], [1.449, 9.191, 23.74], [6.365, 4.857, 17.815], [8.386, 5.21, 20.214], [3.201, 9.145, 21.785], [10.201, 2.646, 23.37], [7.412, 8.903, 15.396], [1.45, 5.311, 22.27], [1.449, 6.75, 23.794], [2.311, 7.724, 14.678], [0.736, 8.011, 18.58], [10.394, 0.238, 15.724], [1.605, 1.727, 13.687], [10.036, 0.301, 18.116], [5.918, 3.621, 14.867], [1.558, 1.24, 18.034], [0.222, 7.89, 14.127], [7.808, 7.095, 16.336], [1.996, 10.459, 11.67], [3.44, 2.08, 18.8], [4.274, 10.307, 12.572], [0.524, 6.05, 16.005], [6.772, 1.772, 15.25], [4.286, 3.525, 16.193], [3.499, 9.196, 15.912], [6.7, 0.287, 13.784], [9.854, 3.942, 16.127], [9.667, 5.134, 17.888], [6.785, 5.33, 15.729], [4.962, 1.552, 16.433]]}, "structure_after_r2SCAN": {"cell_angstrom": [10.5, 10.5, 29.0], "elements": "O O Si O O O O O O O Si O O O Si Si O O Si Si O O Si Si O O Si O Si Si O Si Si Si Si Si O Si Si O Si O Si O O O O O Si O O O O O O Si O O O O O O O Si O O Si O O O O O Hf O O Hf O O O O O Hf Hf Hf O Hf O O O O Hf O O O Hf O O Hf Hf O O O O O O O Hf O O O Hf Hf Hf O O O O O O O O Hf O O O Hf Hf Hf O Hf O Hf O O Hf O O O O Hf Hf Hf O O O In O O O In In O O O O O In In In O In O In O", "tags": "01011101001011010000100101111100011100000000010100001111011111011111100021121221221111222221221111221121121221112112212122112112122221121122122111111111111111111111", "positions_angstrom": [[8.918, 8.432, 8.384], [3.541, 2.103, 11.388], [9.775, 1.052, 7.151], [7.92, 10.152, 10.055], [8.556, 7.91, 10.987], [5.837, 0.774, 11.156], [4.837, 8.443, 7.982], [7.94, 8.148, 13.595], [6.283, 1.078, 8.598], [0.777, 1.049, 6.564], [5.672, 10.22, 12.386], [5.702, 6.305, 5.554], [0.049, 9.627, 10.151], [4.993, 6.602, 9.998], [7.134, 6.383, 6.426], [0.727, 0.675, 12.546], [3.78, 4.45, 5.299], [2.109, 9.531, 5.439], [1.842, 8.138, 6.28], [5.511, 2.351, 7.953], [8.282, 4.782, 14.399], [2.535, 3.349, 7.253], [4.111, 5.93, 5.95], [8.013, 3.804, 10.409], [6.579, 3.515, 7.73], [0.012, 10.028, 13.438], [0.51, 0.797, 9.979], [2.27, 3.922, 14.988], [7.38, 7.794, 12.118], [9.055, 9.025, 9.882], [4.159, 5.885, 7.574], [8.142, 3.76, 7.452], [2.794, 3.078, 8.822], [1.45, 3.3, 13.74], [3.222, 3.719, 11.381], [9.326, 4.871, 13.132], [8.94, 2.442, 6.851], [2.239, 0.499, 6.137], [9.228, 8.556, 6.794], [8.087, 7.658, 6.024], [5.133, 6.892, 8.417], [8.111, 5.044, 6.427], [3.501, 2.99, 5.988], [4.367, 2.756, 9.022], [4.866, 2.257, 6.478], [-0.128, 1.449, 11.388], [2.849, 6.98, 5.631], [6.562, 4.492, 10.349], [3.508, 9.333, 8.312], [3.264, 0.193, 7.418], [6.653, 6.576, 7.969], [2.259, 8.384, 7.849], [6.603, 6.346, 12.132], [10.043, 6.262, 12.861], [2.049, 3.997, 12.431], [3.406, 0.468, 11.156], [0.204, 7.961, 6.337], [2.585, 4.206, 9.946], [7.817, 2.219, 10.504], [4.447, 4.703, 11.778], [6.154, 8.802, 11.824], [0.154, 2.12, 16.146], [8.663, 4.085, 8.963], [7.001, 0.933, 10.044], [3.634, 10.012, 9.816], [8.817, 4.288, 11.713], [5.632, 5.56, 11.082], [1.785, 1.772, 9.349], [-0.113, 3.752, 13.793], [9.102, 10.183, 6.542], [2.8, 1.732, 5.206], [9.939, 0.973, 8.771], [9.808, 7.708, 23.095], [3.337, 9.667, 17.762], [7.792, 2.628, 16.461], [6.308, 2.46, 23.097], [3.501, 7.029, 19.544], [1.061, 3.753, 23.469], [2.808, 0.985, 21.708], [5.831, 7.367, 18.31], [9.807, 8.959, 21.511], [2.808, 2.458, 23.095], [4.629, 0.664, 18.14], [9.776, 9.296, 19.394], [5.144, 8.767, 15.259], [4.403, 6.1, 18.035], [8.058, 1.314, 23.522], [2.808, 6.236, 21.71], [6.309, 6.235, 21.709], [8.057, 9.003, 23.469], [8.059, 5.122, 21.997], [1.558, 10.336, 16.097], [9.809, 6.237, 21.706], [1.057, 1.312, 23.52], [9.782, 4.059, 19.411], [4.36, 5.741, 15.78], [6.07, 1.938, 18.767], [9.391, 7.018, 17.158], [2.808, 7.709, 23.097], [4.558, 1.312, 23.521], [8.38, 8.002, 18.673], [6.425, 10.052, 17.685], [9.808, 0.986, 21.709], [1.069, 5.037, 19.894], [8.005, 10.289, 19.86], [4.559, 6.562, 23.521], [2.233, 6.013, 15.695], [6.307, 8.958, 21.513], [9.807, 3.71, 21.515], [4.809, 10.06, 19.859], [6.462, 8.851, 19.356], [7.867, 1.12, 17.885], [6.31, 7.708, 23.096], [0.763, 2.71, 19.018], [2.765, 7.294, 17.131], [4.554, 3.753, 23.47], [8.055, 3.755, 23.471], [1.161, 10.08, 19.762], [6.308, 0.986, 21.71], [7.964, 0.181, 15.78], [8.061, 6.562, 23.522], [4.558, -0.128, 21.996], [2.844, 4.575, 17.541], [8.406, 2.64, 19.099], [2.808, 3.709, 21.512], [2.55, 3.736, 19.375], [6.502, 3.802, 19.316], [1.057, -0.127, 21.994], [4.556, 4.61, 19.732], [4.558, 5.123, 21.997], [4.558, 9.003, 23.47], [8.057, -0.126, 21.996], [6.308, 3.708, 21.514], [9.618, 8.54, 15.768], [2.36, 8.44, 18.994], [1.056, 9.003, 23.468], [5.91, 4.586, 17.528], [7.996, 5.033, 19.94], [2.808, 8.957, 21.512], [9.808, 2.459, 23.097], [7.062, 8.868, 15.325], [1.057, 5.123, 21.997], [1.057, 6.562, 23.522], [2.038, 7.624, 14.49], [0.427, 7.86, 18.436], [10.086, 0.159, 15.532], [1.464, 1.687, 13.581], [9.723, 0.187, 17.898], [5.634, 3.578, 14.63], [1.25, 1.11, 17.791], [-0.044, 7.852, 13.995], [7.534, 7.003, 16.118], [1.822, 10.632, 11.431], [3.133, 1.958, 18.517], [4.053, 10.262, 12.486], [0.24, 5.973, 15.825], [6.505, 1.75, 15.024], [4.101, 3.478, 16.093], [3.156, 9.06, 15.696], [6.47, 0.138, 13.708], [9.522, 3.807, 15.95], [9.34, 5.016, 17.668], [6.476, 5.298, 15.498], [4.721, 1.469, 16.207]]}, "run_times": ["melt and quench of 2 cells with the learned potential PET-MAD, 64 runs (164 atoms): 2,241 to 4,167 s each on 4 vCPUs (AMD EPYC, Intel Xeon).", "r²SCAN relaxation, 127 runs (164 atoms): 98 to 1,196 s each on 16 vCPUs (AMD EPYC, Intel Xeon).", "HSE06 single point, 4 runs (164 atoms): 420 to 508 s each on 16 vCPUs (AMD EPYC)."]}